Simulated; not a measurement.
{"formula": "Cs6InAs3", "space_group": "P2_1/m", "property": "orbital make-up of the electronic states", "method": {"name": "r²SCAN+rVV10, with Löwdin's projections of the states", "program": "our DFT code", "known_error": "In our tests on 61 crystals, our DFT code and VASP agreed within 0.05 eV on a centre and 1 point on a share nine times in ten, but another choice of orbitals often changes a share by 10 to 60% of itself, and typically moves a centre by 0.1 eV, or by 0.3 for an early metal's d and 0.7 for a metal's p."}, "notes": ["Our DFT code projects the states on free atoms' orbitals, made orthogonal by Löwdin's method, and our own script averages over energy, so counts and shares are approximate.", "A shell's centre is the mean energy of the middle 80% of its filled states, over all its element's atoms, and its marks are the means around their 10% and 90% points. Its count includes its share of the bonds, so a formally empty shell has one too.", "Energies are from the valence-band top, and states are counted down to −17 eV. A shell may have gaps between its marks, so its centre is a mean and needn't be a level. Weight in a distant band can pull a mark far out, and the centre too.", "The shares of the highest filled and the lowest empty state are means over any states that are degenerate with them. Those within 0.3 eV can differ, since a flatter band nearby can outweigh that state.", "The empty d shell of Cs isn't projected on, so the other atoms' shares take in part of that weight.", "These states are calculated without spin–orbit coupling, which would split Cs 5p and In 5p.", "The remaining notes are on the crystal's structure and ground state.", "The gap in r²SCAN+rVV10 is typically 20 to 30% too narrow, by our tests."], "caution": "Some of these results are doubtful; see the notes after them.", "values": {"filled_shells": {"Cs 5p": {"electrons_per_atom": 5.9, "centre_eV": -9.74, "lower_mark_eV": -10.5, "upper_mark_eV": -9.0}, "In 5s": {"electrons_per_atom": 1.1, "centre_eV": -5.24, "lower_mark_eV": -9.9, "upper_mark_eV": -4.1}, "In 5p": {"electrons_per_atom": 1.9, "centre_eV": null, "lower_mark_eV": null, "upper_mark_eV": -1.1}, "As 4s": {"electrons_per_atom": 1.7, "centre_eV": -9.03, "lower_mark_eV": -10.5, "upper_mark_eV": -7.1}, "As 4p": {"electrons_per_atom": 4.5, "centre_eV": -0.73, "lower_mark_eV": -2.5, "upper_mark_eV": -0.1}}, "shares_within_0.3_eV_of_the_valence_band_top_percent": {"As 4p": 88, "the rest": 11}, "shares_within_0.3_eV_of_the_conduction_band_bottom_percent": {"In 5p": 24, "As 4p": 14, "As 4s": 6, "In 5s": 4, "the rest": 52}, "shares_of_the_highest_filled_state_percent": {"As 4p": 91, "the rest": 9}, "shares_of_the_lowest_empty_state_percent": {"As 4s": 18, "As 4p": 8, "In 5s": 4, "the rest": 70}}, "structure": {"cell": {"a": 10.403, "b": 6.306, "c": 12.141, "beta": 101.38}, "sites": [["Cs", "2e", 0.0389, 0.25, 0.0748], ["Cs", "2e", 0.055, 0.25, 0.4529], ["Cs", "2e", 0.3718, 0.25, 0.985], ["Cs", "2e", 0.3852, 0.25, 0.3261], ["Cs", "2e", 0.4055, 0.25, 0.6374], ["Cs", "2e", 0.7443, 0.25, 0.2163], ["In", "2e", 0.8285, 0.25, 0.7225], ["As", "2e", 0.0824, 0.25, 0.7712], ["As", "2e", 0.6872, 0.25, 0.8808], ["As", "2e", 0.71, 0.25, 0.5119]], "relaxed_in": "r²SCAN+rVV10", "starting_structure": "a measured one from the Crystallography Open Database"}, "ground_state": {"method": "r²SCAN+rVV10", "program": "our DFT code", "energy_above_hull_meV_per_atom": 0, "magnetic_order": "none"}, "notes_on_the_results": {"notes": ["Part of In 5p lies far down, among the s bands, which pull its lower mark down to −9.7 eV, and can pull its centre too, which comes out at −3.37 eV, so neither is given as a value.", "The highest energy at which Cs 5p holds most of the states is −8.75 eV, with no empty range between that and the next filled states.", "The rest of the states lies in shells that aren't named, such as most elements' outer s, or in no orbital, as between the atoms. At the conduction-band bottom it is so large that the named shells are a poor description. Most metals' empty p shells aren't projected on, so their neighbours' counts and shares take in part of that weight."]}, "run_times": {"this_property": ["Our DFT code, r²SCAN+rVV10 single point with density of states (20 atoms, 36 k-points, 270-point k-mesh for the density of states): 96 s on 16 vCPUs (AMD EPYC)."]}}